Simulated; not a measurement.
{"formula": "TiPdCu4", "space_group": "F-43m", "property": "relaxed structure and formation energy", "method": {"name": "r²SCAN", "program": "dft", "known_error": "On alloys and other crystals with few anions or none in our tests, it missed measured formation enthalpies by 0.05 eV per atom and volumes by 1.5% on average. Its competing phases and elements may have used any of our builds. Put on one zero, their energies agreed within 0.13 meV per atom in nine of ten, but about one magnetic run in fifty ended in another state."}, "notes": ["A learned potential took the relaxation's first steps, and DFT finished it. No distortion of lower symmetry was looked for, except any that an order of spins or orbitals brings, so the crystal may be unstable against one.", "The hull is built from a list of measured and predicted phases of these elements, in the same method. Most of those were relaxed by a learned potential and then loosely by DFT, which in a few left the potential's cell as it was.", "In our tests the cohesive energies of 22 transition metals missed by 0.4 eV per atom on average, and a compound carries its elements' errors in proportion.", "The states at the Fermi level are averaged over about 0.1 eV.", "The formation energy is relative to ω-Ti (lower in r²SCAN than its usual form), fcc Pd (ferromagnetic in r²SCAN, unlike the real metal; the moments lower that metal by about 10 meV per Pd atom) and fcc Cu.", "Our list of phases has no other structure of this formula, so none was compared."], "structure": {"cell": {"a": 6.734}, "sites": [["Ti", "4a", 0, 0, 0], ["Pd", "4c", 0.25, 0.25, 0.25], ["Cu", "16e", 0.6248, 0.6248, 0.6248]], "relaxed_in": "r²SCAN", "before_relaxation": {"source": "a calculated one from the Alexandria database", "space_group": "F-43m", "cell": {"a": 6.812}, "sites": [["Ti", "4a", 0, 0, 0], ["Pd", "4c", 0.25, 0.25, 0.25], ["Cu", "16e", 0.6248, 0.6248, 0.6248]]}}, "values": {"formation_energy_eV_per_atom": -0.212, "energy_above_hull_meV_per_atom": 16, "cohesive_energy_eV_per_atom": 4.27, "band_gap_eV": 0.0, "states_at_fermi_level_per_eV_per_atom": 0.33, "unenhanced_sommerfeld_coefficient_mJ_per_K2_per_mol_of_atoms": 0.77, "density_g_per_cm3": 8.89, "volume_Å3_per_atom": 12.72, "magnetic_order": "none", "dimensions_of_bonding": 3, "is_polar": false, "nearest_neighbours_Å": {"Cu–Cu": 2.38, "Pd–Cu": 2.79, "Ti–Cu": 2.79}, "neighbours": {"Ti": "12 Cu at 2.79 Å and 4 Pd at 2.92 Å", "Pd": "12 Cu at 2.79 Å and 4 Ti at 2.92 Å", "Cu": "6 Cu at 2.38 Å, 3 Pd at 2.79 Å and 3 Ti at 2.79 Å [icosahedron]"}, "lowest_mixture_of_other_formulas": [{"formula": "TiPdCu", "space_group": "Pnma", "share_of_atoms": 0.5, "formation_energy_eV_per_atom": -0.456, "structure_is_by_analogy": true}, {"formula": "Cu", "share_of_atoms": 0.5}], "energy_above_that_mixture_meV_per_atom": 16}, "notes_on_the_results": {"notes": ["The relaxed crystal is itself among the listed phases, one built by analogy with a form of HfPdCu₄.", "No lower state came from starting with parallel or opposed spins."]}, "run_times": {"relaxation_and_ground_state": ["The learned potential PET-MAD, first guess at the structure, which DFT may not use (6 atoms): 12 s on 4 vCPUs (Intel Xeon).", "r²SCAN single point, 9 runs: from 6 s (6 atoms, 5×5×5 k-mesh, spin-polarised) to 27 s (12 atoms, 216 k-points, spin-polarised, light settings) on 4 vCPUs (AMD EPYC), summing to 1.8 min.", "r²SCAN relaxation (6 atoms, 8×8×8 k-mesh, 5 steps): 12 s on 4 vCPUs (AMD EPYC).", "r²SCAN single point with band energies (6 atoms, 8×8×8 k-mesh, bands at 108 k-points): 15 s on 4 vCPUs (AMD EPYC).", "Together these used 9.7 vCPU-minutes."]}}